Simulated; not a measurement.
{"formula": "UO2(C2O4)·3H2O", "space_group": "P2_1/c", "property": "Bader charges", "method": {"name": "r²SCAN+rVV10, with Bader's analysis of the density", "program": "our DFT code", "known_error": "In our tests on over 100 crystals, our DFT code's and VASP's mean charges of an element differed by 0.01 e in the median, and by about 0.3 e at most, in perchlorates, where our DFT code's match a calculation with all the electrons."}, "notes": ["Sites are numbered by element in the order of the structure's list, and are given only where an element's atoms differ by 0.05 e or more.", "A Bader charge is not an oxidation state: in a salt it's usually smaller, and in an alloy it also counts how the atoms share the space.", "Our own script averages the atoms' charges, and gives any maximum of the density on a bond between two like atoms of a non-metal or metalloid to those atoms.", "The values leave out spin–orbit coupling.", "The remaining notes are on the crystal's structure and ground state.", "A real form can lie above another if it is made at high pressure or temperature. DFT can also misrank two forms, as r²SCAN puts rutile above anatase, and hcp Co above bcc.", "Where empty 5f levels set the gap, that in r²SCAN+rVV10 can be far narrower than a hybrid functional's, and we haven't tested it against measurement.", "With spin–orbit coupling a gap in r²SCAN+rVV10 is usually too narrow, so it needn't be nearer the real one than the gap without."], "caution": "The crystal's structure or ground state is in some doubt; see the notes after the results.", "structure": {"cell": {"a": 5.478, "b": 17.014, "c": 9.617, "beta": 110.88}, "sites": [["U", "4e", 0.002, 0.0673, 0.2464], ["H", "4e", 0.0695, 0.747, 0.2673], ["H", "4e", 0.142, 0.2182, 0.1536], ["H", "4e", 0.2608, 0.2406, 0.4443], ["H", "4e", 0.407, 0.1833, 1.0173], ["H", "4e", 0.2387, 0.646, 0.7749], ["H", "4e", 0.427, 0.717, 0.8298], ["C", "4e", 0.4685, 0.5414, 0.9677], ["C", "4e", 0.4683, 0.0406, 0.9638], ["O", "4e", 0.0648, 0.2041, 0.2287], ["O", "4e", 0.1872, 0.5818, 0.1401], ["O", "4e", 0.1864, 0.0581, 0.1289], ["O", "4e", 0.322, 0.2698, 0.537], ["O", "4e", 0.2601, 0.5488, 0.8578], ["O", "4e", 0.2716, 0.0462, 0.8478], ["O", "4e", 0.2644, 0.7004, 0.7511], ["O", "4e", 0.3787, 0.5955, 0.4715], ["O", "4e", 0.3703, 0.0942, 0.471]], "relaxed_in": "r²SCAN+rVV10", "starting_structure": "a measured one from the Crystallography Open Database"}, "values": {"mean_charges_e": {"U": 3.11, "H": 0.64, "C": 1.77, "O": -1.17}, "charges_of_unlike_sites_e": {"O1": -1.29, "O2": -0.9, "O3": -0.91, "O4": -1.22, "O5": -1.24, "O6": -1.23, "O7": -1.24, "O8": -1.24, "O9": -1.23}, "mean_basin_volumes_Å3": {"U": 14.9, "H": 1.8, "C": 4.4, "O": 17.5}}, "ground_state": {"method": "r²SCAN+rVV10", "program": "our DFT code", "energy_above_hull_meV_per_atom": 54, "magnetic_order": "none"}, "notes_on_the_results": {"notes": ["The basins leave out 8% of the cell, where the density is under 0.001 electrons per bohr³.", "The remaining notes are on the crystal's structure and ground state.", "The crystal's relaxation moved far from the starting structure.", "Another structure of this formula, one from the Materials Project in space group P2_1/c too but with its atoms arranged differently, lies 15 meV per atom below the crystal.", "The ground state's band edges weren't searched for again with spin–orbit coupling, so its gap with that may be too wide."]}, "run_times": {"this_property": ["Our DFT code, r²SCAN+rVV10 single point with Bader charges (72 atoms, 56 k-points): 79 s on 16 vCPUs (AMD EPYC)."]}}